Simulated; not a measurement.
{"formula": "SnNb2F11", "space_group": "Ibam", "property": "phonon spectrum", "method": {"name": "harmonic phonons by finite displacements in r²SCAN", "program": "Our DFT code for the forces and phonopy 4.13 for the interpolation, with our own scripts for the force constants and sums", "known_error": "In our tests of r²SCAN, 11 of 136 crystals with a measured structure had an imaginary mode, and in 7 crystals whose lowest mode was at 20i to 73i cm⁻¹, VASP's lay within 9 cm⁻¹ of it."}, "notes": ["The force constants are from frozen waves at 5 distinct wavevectors, on a superlattice that is at least 15 Å across.", "The electrons are smeared by 0.15 eV, which weakens any anomaly that comes from the Fermi surface.", "The zone's boundary is listed only where a wave doubles the cell.", "The k-points can move a metal's low modes far: in our tests a denser mesh raised one by half in one metal, and made a large imaginary one real in another.", "The spectrum is that of this magnetic state, and weak moments that the real metal lacks could hide an instability.", "The dispersion's lines are in the reciprocal axes of the conventional cell, and run from Γ up to the wave that doubles the primitive cell. A point with * is interpolated, which is least sure for the lowest branches, and can make a real mode imaginary.", "A negative frequency is an imaginary one.", "Wavevectors q are in the reciprocal axes of the conventional cell.", "The values leave out spin–orbit coupling.", "The remaining notes are on the crystal's structure and ground state.", "Without a U, r²SCAN can turn an insulating oxide or halide with moments into a metal.", "r²SCAN can give a metal moments that are too large, or that the real one lacks, and can choose the wrong order."], "caution": "Some of these results are doubtful; see the notes after them.", "values": {"has_imaginary_modes": true, "most_imaginary_frequency_cm-1": -113, "most_imaginary_at": "q = (0, 0, 1)", "highest_frequency_cm-1": 660, "optical_frequencies_at_gamma_cm-1": [-101, -56, -51, -24, 5, 16, 23, 25, 44, 44, 68, 68, 70, 70, 79, 82, 84, 85, 92, 96, 99, 113, 125, 146, 148, 152, 176, 177, 179, 183, 184, 198, 203, 204, 210, 212, 214, 215, 220, 223, 229, 236, 238, 256, 265, 265, 279, 282, 286, 293, 306, 306, 310, 320, 332, 338, 356, 361, 372, 385, 414, 419, 419, 433, 442, 442, 450, 451, 475, 483, 485, 492, 494, 498, 501, 501, 504, 506, 507, 554, 621], "frequencies_at_zone_boundary_cm-1": {"q = (0, 0, 1)": [-113, -97, -45, -41, -36, -29, 38, 48, 52, 55, 57, 62, 63, 66, 73, 74, 77, 79, 82, 84, 90, 91, 104, 119, 121, 134, 150, 152, 161, 162, 168, 170, 195, 198, 201, 203, 206, 211, 212, 213, 218, 218, 227, 237, 239, 239, 241, 269, 272, 273, 279, 289, 289, 299, 316, 318, 322, 329, 332, 361, 363, 366, 391, 416, 418, 420, 420, 421, 428, 441, 444, 454, 461, 475, 479, 482, 495, 504, 510, 511, 512, 515, 638, 660], "q = (1/2, 1/2, 0)": [-71, -51, -40, -26, 4, 24, 33, 37, 44, 44, 50, 60, 64, 64, 70, 75, 77, 77, 79, 82, 92, 99, 131, 132, 135, 138, 150, 155, 160, 165, 168, 171, 174, 175, 196, 202, 205, 209, 213, 217, 219, 220, 225, 230, 233, 234, 254, 260, 273, 278, 288, 290, 292, 293, 313, 316, 316, 320, 340, 341, 370, 379, 414, 417, 421, 426, 428, 428, 430, 433, 459, 460, 464, 481, 482, 490, 491, 497, 503, 503, 509, 514, 607, 629], "q = (1/2, 0, 1/2)": [-69, -69, -36, -36, -25, -25, 37, 37, 47, 47, 58, 58, 62, 62, 73, 73, 77, 77, 89, 89, 106, 106, 112, 112, 142, 142, 155, 155, 158, 158, 166, 166, 169, 169, 200, 200, 204, 204, 213, 213, 219, 219, 226, 226, 242, 242, 254, 254, 276, 276, 290, 290, 294, 294, 313, 313, 320, 320, 340, 340, 372, 372, 413, 413, 420, 420, 434, 434, 436, 436, 447, 447, 481, 481, 488, 488, 495, 495, 503, 503, 509, 509, 620, 620], "q = (0, 1/2, 1/2)": [-57, -57, -38, -38, -12, -12, 41, 41, 46, 46, 52, 52, 63, 63, 66, 66, 72, 72, 88, 88, 97, 97, 112, 112, 120, 120, 122, 122, 161, 161, 177, 177, 187, 187, 203, 203, 211, 211, 215, 215, 220, 220, 232, 232, 241, 241, 260, 260, 271, 271, 287, 287, 299, 299, 307, 307, 326, 326, 338, 338, 374, 374, 400, 400, 418, 418, 433, 433, 440, 440, 451, 451, 480, 480, 488, 488, 495, 495, 503, 503, 510, 510, 624, 624]}, "dispersion_cm-1": {"(ζ, 0, 0)": {"ζ = 0": [-101, -56, -51, -24, 0, 0, 0, 5, 16, 23, 25, 43, 44, 68, 68, 70, 70, 79, 82, 84, 85, 92, 96, 99, 113, 125, 146, 148, 152, 176, 177, 179, 183, 184, 199, 203, 204, 210, 212, 214, 215, 220, 223, 229, 236, 238, 256, 265, 265, 279, 282, 286, 293, 305, 306, 310, 320, 332, 338, 356, 361, 372, 385, 414, 419, 419, 433, 442, 442, 450, 451, 475, 483, 485, 492, 494, 498, 501, 501, 504, 506, 507, 554, 621], "ζ = 1/2*": [-92, -45, -40, -38, -26, 33, 38, 39, 40, 44, 51, 63, 64, 64, 72, 77, 78, 82, 84, 89, 99, 104, 108, 117, 141, 142, 152, 152, 160, 163, 163, 165, 170, 176, 197, 202, 204, 206, 213, 214, 215, 219, 220, 235, 238, 242, 253, 254, 275, 276, 282, 288, 295, 303, 311, 314, 319, 321, 340, 341, 371, 372, 413, 413, 419, 423, 423, 435, 436, 444, 447, 456, 472, 479, 482, 483, 496, 498, 505, 508, 508, 510, 611, 629], "ζ = 1": [-113, -97, -45, -41, -36, -29, 38, 48, 52, 55, 57, 62, 63, 66, 73, 74, 77, 79, 82, 84, 90, 91, 104, 119, 121, 134, 150, 152, 161, 162, 168, 170, 195, 198, 201, 203, 206, 211, 212, 213, 218, 218, 227, 237, 239, 239, 241, 269, 272, 273, 279, 289, 289, 299, 316, 318, 322, 329, 332, 361, 363, 366, 391, 416, 418, 420, 420, 421, 428, 441, 444, 454, 461, 475, 479, 482, 495, 504, 510, 511, 512, 515, 638, 660]}, "(0, ζ, 0)": {"ζ = 0": [-101, -56, -51, -24, 0, 0, 0, 5, 16, 23, 25, 43, 44, 68, 68, 70, 70, 79, 82, 84, 85, 92, 96, 99, 113, 125, 146, 148, 152, 176, 177, 179, 183, 184, 199, 203, 204, 210, 212, 214, 215, 220, 223, 229, 236, 238, 256, 265, 265, 279, 282, 286, 293, 305, 306, 310, 320, 332, 338, 356, 361, 372, 385, 414, 419, 419, 433, 442, 442, 450, 451, 475, 483, 485, 492, 494, 498, 501, 501, 504, 506, 507, 554, 621], "ζ = 1/2*": [-79, -50, -39, -38, -11, 27, 28, 31, 47, 48, 50, 59, 62, 64, 69, 75, 76, 77, 84, 88, 88, 96, 110, 116, 119, 119, 122, 124, 160, 169, 171, 179, 185, 194, 201, 208, 208, 212, 216, 217, 217, 219, 232, 232, 237, 242, 258, 261, 270, 273, 286, 286, 294, 303, 305, 309, 325, 327, 336, 340, 371, 379, 400, 401, 418, 419, 423, 439, 444, 446, 446, 453, 467, 478, 481, 490, 497, 498, 502, 506, 510, 511, 619, 629], "ζ = 1": [-113, -97, -45, -41, -36, -29, 38, 48, 52, 55, 57, 62, 63, 66, 73, 74, 77, 79, 82, 84, 90, 91, 104, 119, 121, 134, 150, 152, 161, 162, 168, 170, 195, 198, 201, 203, 206, 211, 212, 213, 218, 218, 227, 237, 239, 239, 241, 269, 272, 273, 279, 289, 289, 299, 316, 318, 322, 329, 332, 361, 363, 366, 391, 416, 418, 420, 420, 421, 428, 441, 444, 454, 461, 475, 479, 482, 495, 504, 510, 511, 512, 515, 638, 660]}, "(0, 0, ζ)": {"ζ = 0": [-101, -56, -51, -24, 0, 0, 0, 5, 16, 23, 25, 43, 44, 68, 68, 70, 70, 79, 82, 84, 85, 92, 96, 99, 113, 125, 146, 148, 152, 176, 177, 179, 183, 184, 199, 203, 204, 210, 212, 214, 215, 220, 223, 229, 236, 238, 256, 265, 265, 279, 282, 286, 293, 305, 306, 310, 320, 332, 338, 356, 361, 372, 385, 414, 419, 419, 433, 442, 442, 450, 451, 475, 483, 485, 492, 494, 498, 501, 501, 504, 506, 507, 554, 621], "ζ = 1/2*": [-98, -71, -44, -32, -29, -26, 33, 37, 38, 42, 43, 59, 60, 63, 64, 68, 70, 75, 82, 82, 84, 96, 99, 112, 115, 128, 149, 150, 154, 163, 174, 174, 190, 192, 201, 205, 207, 210, 210, 212, 218, 220, 225, 234, 237, 238, 249, 267, 268, 275, 282, 286, 291, 303, 311, 315, 319, 332, 335, 358, 361, 369, 387, 415, 418, 419, 428, 430, 442, 448, 450, 453, 475, 477, 484, 484, 496, 496, 503, 506, 513, 515, 606, 642], "ζ = 1": [-113, -97, -45, -41, -36, -29, 38, 48, 52, 55, 57, 62, 63, 66, 73, 74, 77, 79, 82, 84, 90, 91, 104, 119, 121, 134, 150, 152, 161, 162, 168, 170, 195, 198, 201, 203, 206, 211, 212, 213, 218, 218, 227, 237, 239, 239, 241, 269, 272, 273, 279, 289, 289, 299, 316, 318, 322, 329, 332, 361, 363, 366, 391, 416, 418, 420, 420, 421, 428, 441, 444, 454, 461, 475, 479, 482, 495, 504, 510, 511, 512, 515, 638, 660]}}, "density_of_states": {"bin_width_cm-1": 40, "percent_of_modes": [3, 12, 7, 6, 7, 13, 5, 8, 4, 3, 8, 5, 10, 0, 0, 2, 0], "percent_imaginary": 6.5}, "mean_frequency_cm-1": null, "zero_point_energy_meV_per_atom": null, "vibrational_entropy_J_per_K_mol_atoms": null, "isochoric_heat_capacity_J_per_K_mol_atoms": null}, "structure": {"cell": {"a": 7.693, "b": 10.001, "c": 11.108}, "sites": [["Sn", "4a", 0, 0, 0.25], ["Nb", "8j", 0.1312, 0.3202, 0], ["F", "4d", 0.5, 0, 0], ["F", "8j", 0.1336, 0.7179, 0], ["F", "16k", 0.0995, 0.1922, 0.1298], ["F", "16k", 0.2452, 0.0758, 0.3792]], "relaxed_in": "r²SCAN", "starting_structure": "a calculated one from the Alexandria database"}, "ground_state": {"method": "r²SCAN", "program": "our DFT code", "energy_above_hull_meV_per_atom": 43, "magnetic_order": "ferromagnetic", "kind_of_order_is_decided_in_this_method": false}, "notes_on_the_results": {"notes": ["The imaginary modes weren't calculated again with more k-points, although too few can make one where the bands are steep.", "There are imaginary modes at 5 of the 5 wavevectors that were calculated. The lowest calculated mode is 113i cm⁻¹ at the zone-boundary point q = (0, 0, 1). It has 64% of its kinetic energy on Sn and 30% on F. Sn moves furthest. So in r²SCAN the crystal would distort at 0 K, but that functional can invent such a mode in a magnetic metal. In our test it gave a stable ferromagnet (hcp Co) a mode of about 250i cm⁻¹ in two codes, where PBEsol has a real one at 266 cm⁻¹.", "The sums over the modes don't count as values, since they need every mode to be real. With every imaginary mode, which is 6.5% of all, taken as a real one of the same size, the sums over the zone give a mean frequency of 251 cm⁻¹, a zero-point energy of 46.8 meV per atom, and at 298 K an entropy of 29.6 and a heat capacity of 21.4 J/(K·mol of atoms). The lowest gap in the spectrum runs from 516 to 554 cm⁻¹.", "It's calculated as a metal, without LO–TO splitting, so if the real crystal has a gap, the top of each band of modes may be too low.", "The forces are those of its calculated ferromagnetic order at 0 K.", "The remaining notes are on the crystal's structure and ground state.", "The magnetic order is undecided, since the lowest states are too close to rank with confidence."]}, "run_times": {"this_property": ["Our DFT code, r²SCAN single point, 108 runs (spin-polarised): from 29 s (28 atoms, 128 k-points) to 4.5 min (56 atoms, 64 k-points) on 16 vCPUs, summing to 4.0 h.", "phonopy, phonon spectrum and thermal properties from given force constants (28 atoms): 3 s on 4 vCPUs (AMD EPYC).", "phonopy, phonon density of states from given force constants (28 atoms): 2 s on 4 vCPUs (AMD EPYC).", "phonopy, phonon dispersion from given force constants (28 atoms): 1 s on 4 vCPUs (AMD EPYC).", "Together these used 64 vCPU-hours."]}}